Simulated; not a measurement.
{"formula": "LiCl", "space_group": "Fm-3m", "property": "the electronic and static permittivities, Born charges and optical vibrations at Γ", "method": {"name": "the dielectric response, starting from the crystal as relaxed in revPBE", "program": "our DFT code", "run_in": "revPBE", "as_run": ["Our DFT code calculated the response to a field and the vibrations at Γ by perturbation theory in revPBE, for the relaxed crystal."], "by_quantity": ["birefringence: revPBE, of the electrons alone, at long wavelengths; in size", "refractive index: revPBE, of the electrons alone, at long wavelengths"], "in_general": "Perturbation theory gives the electronic permittivity and, except in most magnets, the Born charges. Where it can't take the ground state's functional, another stands in. Harmonic vibrations give the ions' part. Against measurements, r²SCAN's electronic permittivity was typically 5% off (HSE06's 2%), at worst 31% high or 66% low, and the top frequency 3%. Across 120 crystals, r²SCAN's static permittivity was typically 4% off below 20, and 21% above. Our DFT code gives the electrons' response and force constants. A repeat uses VASP. Our own scripts take slopes where runs give only forces or Berry phases, impose symmetry and sum rules, find the modes, and apply Gonze and Lee's formulas."}, "notes": ["Our DFT code calculated the response to a field and the vibrations at Γ by perturbation theory in revPBE, for the relaxed crystal."], "values": {"electronic_permittivity": 2.83, "static_permittivity": 20.8, "refractive_index": 1.683, "birefringence": 0, "lowest_optical_vibration_at_Γ_in_cm⁻¹": 137, "highest_vibration_at_Γ_without_the_longitudinal_shift_in_cm⁻¹": 137, "highest_vibration_at_Γ_with_the_longitudinal_shift_in_cm⁻¹": 371}, "structure": {"cell": {"a": 5.246}, "sites": [["Li", "4a", 0, 0, 0], ["Cl", "4b", 0.5, 0.5, 0.5]], "relaxed_in": "revPBE", "starting_structure": "a measured one from the Crystallography Open Database"}, "notes_on_the_results": {"notes": ["Electronic permittivity ε∞, with the ions held: 2.83. Well below the gap and above the vibrations, the mean gives a refractive index of 1.683.", "Born charges in e, as means over directions: Li +1.20, Cl −1.20.", "Static permittivity, with the ions free and the cell held: 20.8. The ions' part comes from the vibration at 137 cm⁻¹, whose kinetic energy is 84% Li and 16% Cl.", "Optical vibrations at Γ, without the longitudinal shift, in cm⁻¹: 137* (×3). Those marked * are infrared-active. With the field that a long polar wave brings, the highest frequency in any direction is 371 cm⁻¹."]}, "run_times": {"this_calculation": ["Our DFT code, revPBE DFPT Γ-point phonons, permittivity and Born charges with their ground state (2 atoms, 6×6×6 k-mesh, 6×6×6 k-mesh for the field's response in a reduced basis): 12 s on 4 vCPUs (Intel Xeon)."]}}